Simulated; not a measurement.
{"formula": "Ag2TiF6", "space_group": "P4_2/mnm", "property": "point defect", "of": {"defect": "Mn on Ti's site"}, "method": {"name": "r²SCAN supercell at one k-point, searched from several starting structures in PBEsol, corrected for its size, and set against HSE06's band edges", "program": "VASP 6.6.1, with our DFT code for the band edges and the permittivity, and pydefect 0.10.1 for the correction", "known_error": "Twenty-nine levels of Ti to Cu, nearly all in tetrahedral semiconductors, were 0.2 eV from measured ones on average, but both in gaps of over 3.5 eV were 0.8 too high; formation energies were 0.5 eV off for Schottky and Frenkel pairs, nearly all in halides, and a like calculation of neutral oxygen vacancies was 0.8 eV off."}, "notes": ["Charges from +3 to −3 were calculated, in a supercell of 72 atoms whose images lie 10.4 Å apart. There, at one mean-value k-point, away from Γ, VASP relaxed 41 defect structures with PBEsol, and then, with r²SCAN, the best at each charge that the defect held. A relaxation stops, often at its first step in the second functional, once it is predicted to gain under 4 meV more in the first or 8 meV in the second, and that gain is counted. One that runs out of steps may have up to 50 meV left. The size correction (after Kumagai and Oba) uses a static permittivity of 7.8 to 8.9 by axis.", "Only the nearest neighbours are listed, so longer bonds may be left out.", "The remaining notes are on the crystal's structure and ground state.", "r²SCAN puts Cu's and Ag's filled d levels too high, so such a compound's gap is typically 1 to 2 eV too narrow, and can close."], "caution": "Some of these results are doubtful; see the notes after them.", "values": {"stable_charges": null, "transition_levels": null, "formation_energy_with_fermi_level_at_valence_band_top_eV": null, "formation_energy_with_fermi_level_in_mid_gap_eV": null}, "structure": {"cell": {"a": 5.188, "c": 10.321}, "sites": [["Ag", "4e", 0, 0, 0.3406], ["Ti", "2a", 0, 0, 0], ["F", "4f", 0.2548, 0.2548, 0], ["F", "8j", 0.3226, 0.3226, 0.3683]], "relaxed_in": "r²SCAN", "starting_structure": "a calculated one from the Alexandria database"}, "ground_state": {"method": "r²SCAN", "program": "our DFT code", "energy_above_hull_meV_per_atom": 11, "magnetic_order": "none"}, "notes_on_the_results": {"notes": ["The band edges are HSE06's, by our DFT code, 4.2 eV apart. Aligned by the mean electrostatic potential, HSE06's valence-band top lies 1.02 eV below r²SCAN's, and its conduction-band bottom 0.68 eV above r²SCAN's, whose gap is 2.52 eV with the supercell's settings. Unless it is said below, a deep level stays put while those edges move, so its depth changes by that edge's shift.", "The defect's levels aren't settled, since at a charge of −3 a run didn't finish or didn't settle.", "The study goes on without counting those runs of the defect, so none of the numbers below is settled. That leaves no calculated state at a charge of −3, though one there may be stable. It may lie far lower, so any formation energy below may be far too high, and any charge beyond those that were calculated is a guess. As the Fermi level rises through the gap, the defect's charge goes from 0 to −1, then −2. (0/−1) lies 2.59 eV above the valence-band top and 1.63 eV below the conduction-band bottom. (−1/−2) lies 3.87 eV above the valence-band top and 0.35 eV below the conduction-band bottom.", "At a charge of 0, with three unpaired electrons and 95% of the atoms' spin on one Mn, it has 6 F at 1.83 Å, where Ti had 6 F at 1.88 Å. At a charge of −1, with four unpaired electrons and 96% of the atoms' spin on one Mn, it has 6 F at 1.86 to 2.10 Å, where Ti had 6 F at 1.88 Å. At a charge of −2, with five unpaired electrons and 90% of the atoms' spin on one Mn, it has 6 F at 1.97 to 2.08 Å, where Ti had 6 F at 1.88 Å.", "Formation energy, not settled: −0.11 eV with the Fermi level in mid-gap (−0.11 eV at the valence-band top and −2.10 eV at the conduction-band bottom), under the conditions of growth that favour the defect most, with chemical potentials, counted from the elements at 0 K, of −4.93 eV for Mn and −9.61 eV for Ti, in equilibrium with solid Ag₂MnF₆ from OQMD. Where the energy is below zero, the defect would form until it had moved the Fermi level.", "At a charge of −1 the defect can capture a hole from the valence-band top, which frees 2.59 eV. Its luminescence isn't settled, since its levels aren't, so these numbers are only for information. The atoms then move, by 2.9 amu^½ Å in mass-weighted distance, and give 1.10 eV to phonons, so the emission peaks at 1.49 eV. Of that relaxation, 0.39 eV is the correction for the cell's size, mostly for the ions' polarisation beyond it. The motion and its forces are only those within the cell. By the forces that set off that motion, the phonons' mean energy is 33 meV, and so the Huang–Rhys factor is 33. That makes the band 0.45 eV wide at half its height in the cold, and 0.60 eV at 300 K. The two states' parabolas cross 0.51 eV up, which is the classical barrier to capture without light. Any error in HSE06's gap passes into these energies.", "At a charge of +3, −2 and −3 at least one starting structure didn't settle, or rearranged the whole cell, and is left out. Where Mn has a partly filled d or f shell, its levels are less sure, since r²SCAN misplaces such a shell. At a charge of +3 a state with four unpaired electrons lay lowest in PBEsol, but had some of its charge in a band. So the one that was kept, with no unpaired electrons, may be an excited state, and that charge more stable than it seems. At a charge of −2 a state with three unpaired electrons lay lowest in PBEsol, but had some of its charge in a band. So the one that was kept, with five unpaired electrons, may be an excited state, and that charge more stable than it seems.", "The remaining notes are on the crystal's structure and ground state.", "The crystal lies 11 meV per atom above another structure of this formula, one built by analogy with a form of Li₂HfF₆, in space group P-31m."]}, "run_times": {"this_property": ["Our DFT code, r²SCAN single point, 2 runs (18 atoms): 8 s (36 k-points) and 12 s (150 k-points) on 4 vCPUs (Intel Xeon).", "Our DFT code, HSE06 single point with band energies (18 atoms, 75 k-points, bands at 1 k-point): 80 s on 16 vCPUs (Intel Xeon).", "Our DFT code, r²SCAN single point with band energies (18 atoms, 64 k-points, bands at 4 k-points): 11 s on 4 vCPUs (Intel Xeon).", "Our DFT code, r²SCAN DFPT Γ-point phonons, permittivity and Born charges with their ground state (18 atoms, 64 k-points, further k-points of its own for the field's response): 52 s on 16 vCPUs (AMD EPYC).", "pydefect, finite-size charge corrections, 35 runs: 2 to 4 s each on 4 vCPUs, summing to 91 s.", "Its runs, timed or not, include those on the perfect crystal, and any on an element, but not those behind its hull of competing phases."]}}